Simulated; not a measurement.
{"formula": "Ca2MnO4", "space_group": "Cmce", "property": "electric field gradients and quadrupole couplings", "method": {"name": "r²SCAN+U (U = 1.7 eV on Mn)", "program": "dft", "known_error": "In our tests on 74 crystals, none a known magnet or with a U, 83 quadrupole couplings lay typically 10% from the measured ones, but small ones can be far off, and in four salts with nearly degenerate d orbitals Fe's Mössbauer splittings were mostly 1.6 to 3 times too large."}, "notes": ["The gradients are for atoms at rest. Vzz is the tensor's principal value of largest size. A coupling is the size of eQVzz/h, for the isotope's tabulated quadrupole moment Q (Stone, IAEA, INDC(NDS)-0833, 2021). A site's number counts its element's sites in the structure's order.", "The gradients are those of the magnetic state, whose order, uneven filling of the orbitals or slight distortion can give a site a gradient or an asymmetry that the structure's symmetry forbids. Where it makes a site's atoms differ, the largest is given. An NQR line leaves out the hyperfine field of that order, which would split it.", "The remaining notes are on the crystal's structure and ground state.", "In our tests on oxides, the gap in r²SCAN with a U missed measured ones by 0.5 eV on average, and was about as often too wide as too narrow.", "r²SCAN+U can choose the wrong magnetic order, or give one to a crystal that really has none."], "caution": "Some of these results are doubtful; see the notes after them.", "values": {"sites": {"Ca": {"Vzz_1e21_V_per_m2": -3.19, "asymmetry": 0.98, "isotope": "43Ca", "quadrupole_coupling_size_MHz": 3.14, "highest_NQR_line_MHz": 0.604}, "Mn": {"Vzz_1e21_V_per_m2": -0.24, "asymmetry": 0.09, "Vzz_axis": "along a (towards a neighbouring O)", "isotope": "55Mn", "quadrupole_coupling_size_MHz": 1.88, "highest_NQR_line_MHz": 0.564}, "O1": {"Vzz_1e21_V_per_m2": 6.06, "asymmetry": 0.02, "isotope": "17O", "quadrupole_coupling_size_MHz": 3.75, "highest_NQR_line_MHz": 1.12}, "O2": {"Vzz_1e21_V_per_m2": 10.0, "asymmetry": 0.08, "isotope": "17O", "quadrupole_coupling_size_MHz": 6.22, "highest_NQR_line_MHz": 1.86}}}, "structure": {"cell": {"a": 12.068, "b": 5.169, "c": 5.169}, "sites": [["Ca", "8d", 0.3514, 0, 0], ["Mn", "4a", 0, 0, 0], ["O", "8d", 0.161, 0, 0], ["O", "8f", 0, 0.2053, 0.2947]], "relaxed_in": "r²SCAN+U (U = 1.7 eV on Mn)", "starting_structure": "a calculated one from the Open Quantum Materials Database"}, "ground_state": {"method": "r²SCAN+U", "program": "dft", "energy_above_hull_meV_per_atom": 0, "magnetic_order": "antiferromagnetic"}, "notes_on_the_results": {"notes": ["By Löwdin's projections, Mn's d orbitals hold 5.00 electrons, and dxy + dx²−y² − (dxz + dyz)/2 − dz² is −0.07, with z along the axis of Vzz. These counts move charge from anions to cations, so they compare only between sites with like neighbours, and to about 0.03 electron. A positive imbalance makes Vzz more positive, but uneven p orbitals, which aren't counted, often outweigh it.", "Where the asymmetry is near 1, Vzz's sign and axis say little."]}, "run_times": {"this_property": ["r²SCAN+U single point with electric field gradients (14 atoms, 216 k-points, spin-polarised): 23 s on 16 vCPUs (AMD EPYC).", "r²SCAN+U single point (14 atoms, 216 k-points, spin-polarised): 27 s on 16 vCPUs (AMD EPYC).", "Together these used 13 vCPU-minutes."]}}